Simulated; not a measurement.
{"material": "amorphous SiO₂/largely crystalline HfO₂ with an oxide layer of 75% Nb and 25% Y", "family": "dipole layers between amorphous silica and largely crystalline hafnia", "design": {"dopant": "Y", "codopant": "Nb", "share": 75}, "added_cations_1e14_per_cm2": {"Nb": 5.44, "Y": 1.81}, "method": "Learned potentials made this structure. NEP89 quenched the two films, and PET-MAD relaxed them, and then, with every mass set to 25 u, melted the middle of the stack at 5000 K, held it at 3200 K for 4.5 ps, cooled it to 1400 K in 9 ps and then to 100 K, and relaxed it. r²SCAN at 500 eV (PAW, Γ point, dipole correction) then relaxed it for up to 12 steps, towards 0.12 eV/Å. Atoms tagged 0 stayed where the potentials put them, and those tagged 2 moved as one body. The undoped stacks' and crystalline oxides' values were calculated beforehand in the DFT code, with the same PAW files. A threshold shift is the vacuum step of a blank, which is the same stack with a layer of HfO₂, less this stack's.", "check_against_measurements": "This method missed its check: for six elements, differences between mean shifts were 0.32 V off, where 0.25 was allowed and predicting no change gives 0.44. That supports a large change's direction, and not its size. The other quantities are unchecked. No measured shift was compared for Nb. Measured with Y alone, in other stacks: −0.14 V for 0.1 nm of its oxide, and −0.22 V for 0.7 nm (Zheng et al., IEEE Transactions on Electron Devices, 2022).", "limits": "There is no silicon channel, gate metal or fixed charge, and the layer was put at the interface by hand. The potentials have no explicit long-range electrostatics. PET-MAD's energies favour large dipoles more than r²SCAN's do, so it probably exaggerates differences between layers. The slab's free faces can set its gap. The melt's height is fixed by an assumed volume for each oxide, which the added thickness mostly repeats.", "note": "This is one small glass. Its step scatters from glass to glass by 0.6 to 1.2 V, depending on the layer, so only the mean of many is a prediction. A state's shares are as the DFT code divides it among the atoms, and another division would give other shares.", "zero_of_the_shifts": "The blank only adds HfO₂ to HfO₂, which should shift nothing, yet its vacuum step lies 0.26 ± 0.05 V from that of the stack with no layer, for an unknown cause. So the zero of these shifts is unsure by about that much, and those from the blank were mostly more negative than the measured ones. This layer's mean shift is negative from the blank and positive from the stack with no layer, so the calculation doesn't show which way it moves a threshold.", "threshold_shift_of_all_cells_V": {"mean": -0.268, "standard_error": 0.062, "cells": 126, "mean_from_the_stack_with_no_layer": 0.007}, "r2SCAN": {"vacuum_step_hafnia_less_silica_eV": -2.03, "slab_gap_eV": 2.849, "highest_filled_state_shares": {"O": 0.95, "Si": 0.03, "Hf": 0.0, "Nb": 0.0, "Y": 0.02}, "lowest_empty_state_shares": {"O": 0.3, "Si": 0.0, "Hf": 0.04, "Nb": 0.65, "Y": 0.0}, "threshold_shift_V": 0.642, "largest_force_left_eV_per_angstrom": 0.924, "dopants": {"Nb": {"effective_coordination_number": 4.83, "oxygen_bond_angstrom": 1.944, "share_of_its_oxygens_on_Si": 0.12, "share_of_its_oxygens_on_Hf": 0.69}, "Y": {"effective_coordination_number": 5.06, "oxygen_bond_angstrom": 2.227, "share_of_its_oxygens_on_Si": 0.6, "share_of_its_oxygens_on_Hf": 0.1}}, "Si_O_Si_bridges": 42, "oxygens_on_one_Si": 12, "O_O_bonds": 0}, "structure_from_the_learned_potentials": {"cell_angstrom": [10.5, 10.5, 29.0], "elements": "O O O Si O O Si Si O O O O O O Si O O Si Si O O O Si O O Si Si Si Si O O O Si Si O O O O O O O O O Si O Si O O O O O O Si Si Si O Si O Si O Si O O Si O Si Si O O O O O O O Hf O O O Hf O O O Hf O O O O Hf Hf Hf O Hf Hf Hf O Hf Hf O Hf O Hf Hf O O O Hf Hf O O O O O Hf O O O Hf O O O Hf Hf O Hf O Hf Hf O O O O O O O O O Hf O O O O O O O O Nb O O O O O O O Nb Y Y O Nb O O O Nb O O O Nb O O O Nb", "tags": "00101011101100111000011000001111010101111000110011001100011111110000110021212221121112122211212111211121221221111212221222212111111222112222121211111111111111111111111111", "positions_angstrom": [[1.993, 1.491, 8.658], [4.124, 2.274, 7.261], [2.159, 9.263, 11.806], [9.264, 4.665, 5.737], [0.339, 1.669, 10.673], [5.684, 2.677, 5.23], [6.172, 9.926, 8.519], [3.755, 3.81, 11.052], [8.551, 0.518, 10.477], [8.797, 4.752, 7.292], [7.423, 4.84, 16.169], [0.896, 5.759, 9.542], [2.145, 7.383, 7.721], [10.11, 0.345, 8.414], [6.632, 5.074, 10.876], [4.15, 3.454, 14.653], [3.619, 3.44, 9.482], [0.971, 0.713, 7.651], [4.201, 2.12, 5.655], [4.209, 0.537, 5.293], [8.827, 8.846, 5.747], [5.106, 4.672, 11.241], [9.611, 1.432, 9.673], [0.707, 1.694, 6.368], [6.186, 9.282, 5.726], [2.077, 8.446, 6.489], [9.853, 7.606, 6.056], [4.667, 9.713, 6.114], [7.073, 0.349, 11.059], [6.912, 9.272, 11.551], [7.661, 4.43, 11.935], [6.943, 4.642, 9.311], [0.854, 7.152, 8.686], [9.007, 4.6, 12.871], [7.365, 2.613, 7.36], [6.701, 1.352, 12.21], [4.688, 10.034, 7.703], [6.183, 8.42, 9.142], [1.274, 6.784, 11.98], [0.611, 8.26, 9.951], [3.791, 2.51, 11.976], [10.065, 7.369, 7.683], [2.804, 2.816, 5.082], [7.881, 3.848, 8.278], [6.081, 0.483, 9.733], [10.275, 9.081, 14.375], [1.689, 9.894, 7.093], [1.978, 3.761, 7.359], [10.226, 4.72, 11.788], [6.71, 6.682, 11.006], [3.549, 8.567, 5.813], [7.71, 10.076, 7.75], [3.712, 9.062, 12.364], [1.032, 5.406, 11.152], [2.926, 2.761, 8.228], [8.186, 3.61, 5.064], [1.425, 3.113, 5.974], [10.293, 7.768, 15.312], [1.022, 1.175, 15.187], [10.34, 8.838, 12.732], [6.089, 8.135, 10.736], [9.244, 3.386, 13.919], [8.894, 9.864, 14.782], [0.867, 8.279, 11.574], [9.304, 6.249, 5.32], [7.235, 2.443, 5.738], [7.643, 9.903, 6.139], [7.726, 0.898, 5.448], [8.95, 2.875, 9.181], [2.361, 4.55, 11.411], [0.268, 4.088, 5.403], [0.856, 7.983, 5.505], [8.217, 4.79, 23.884], [9.181, 9.891, 18.109], [1.673, 3.037, 23.508], [7.701, 1.325, 16.288], [8.215, 1.29, 23.879], [0.202, 10.038, 22.122], [9.588, 8.287, 22.409], [1.145, 9.897, 18.22], [3.718, 2.905, 18.334], [0.2, 3.039, 22.12], [8.665, 3.107, 15.782], [1.062, 6.684, 18.296], [6.434, 6.535, 18.328], [2.924, 10.045, 21.924], [6.714, 1.122, 19.758], [1.674, 10.038, 23.51], [1.674, 6.536, 23.503], [6.924, 6.538, 23.511], [6.23, 3.078, 18.491], [2.46, 2.972, 19.915], [4.34, 8.29, 22.406], [2.647, 10.049, 19.828], [2.968, 8.29, 23.876], [7.874, 9.99, 19.708], [7.926, 6.548, 19.728], [9.114, 6.961, 18.022], [6.92, 3.037, 23.508], [6.596, 9.779, 17.86], [7.837, 3.018, 19.749], [8.858, 6.45, 15.735], [0.525, 1.289, 23.936], [5.695, 6.192, 14.278], [2.968, 4.787, 23.874], [9.588, 1.288, 22.408], [10.448, 1.226, 18.422], [5.777, 8.292, 23.936], [5.45, 3.037, 22.118], [1.424, 1.171, 20.0], [4.017, 4.724, 20.318], [9.009, 2.937, 18.11], [5.283, 4.899, 18.751], [2.926, 6.54, 21.92], [9.885, 4.789, 16.395], [5.452, 6.54, 22.122], [4.335, 1.287, 22.408], [0.527, 4.791, 23.934], [4.974, 1.564, 16.657], [8.176, 10.038, 21.925], [6.923, 10.038, 23.508], [9.586, 4.788, 22.409], [8.218, 8.288, 23.882], [5.205, 8.221, 18.586], [0.527, 8.285, 23.935], [2.555, 6.527, 19.863], [0.117, 4.731, 18.287], [6.771, 8.326, 20.022], [1.443, 8.314, 20.111], [9.361, 8.297, 20.218], [4.809, 4.61, 16.757], [8.174, 6.538, 21.926], [0.202, 6.537, 22.114], [5.776, 4.788, 23.933], [7.308, 7.882, 15.724], [9.337, 4.86, 19.974], [4.339, 4.788, 22.404], [5.774, 1.287, 23.935], [2.921, 3.034, 21.921], [2.966, 1.29, 23.884], [6.843, 4.831, 20.128], [8.172, 3.042, 21.924], [1.008, 2.937, 18.418], [5.454, 10.039, 22.115], [3.974, 8.257, 13.75], [5.804, 4.534, 15.153], [9.252, 1.246, 20.145], [3.965, 0.096, 12.682], [2.042, 4.426, 16.658], [1.191, 1.892, 13.784], [6.012, 9.975, 14.882], [0.968, 10.064, 14.873], [10.306, 1.652, 16.201], [5.137, 1.351, 18.428], [5.213, 1.592, 13.625], [1.95, 1.245, 11.954], [4.105, 10.084, 18.432], [3.247, 3.182, 16.365], [4.644, 8.026, 16.535], [1.519, 4.8, 19.949], [3.936, 6.537, 18.49], [0.075, 8.308, 18.666], [8.805, 5.903, 13.83], [2.356, 1.518, 16.079], [4.532, 8.27, 11.212], [5.439, 8.008, 14.966], [6.746, 3.031, 14.588], [3.987, 1.336, 20.255], [4.006, 8.319, 20.289], [7.503, 10.054, 16.068]]}, "structure_after_r2SCAN": {"cell_angstrom": [10.5, 10.5, 29.0], "elements": "O O O Si O O Si Si O O O O O O Si O O Si Si O O O Si O O Si Si Si Si O O O Si Si O O O O O O O O O Si O Si O O O O O O Si Si Si O Si O Si O Si O O Si O Si Si O O O O O O O Hf O O O Hf O O O Hf O O O O Hf Hf Hf O Hf Hf Hf O Hf Hf O Hf O Hf Hf O O O Hf Hf O O O O O Hf O O O Hf O O O Hf Hf O Hf O Hf Hf O O O O O O O O O Hf O O O O O O O O Nb O O O O O O O Nb Y Y O Nb O O O Nb O O O Nb O O O Nb", "tags": "00101011101100111000011000001111010101111000110011001100011111110000110021212221121112122211212111211121221221111212221222212111111222112222121211111111111111111111111111", "positions_angstrom": [[1.993, 1.491, 8.658], [4.124, 2.274, 7.261], [2.024, 9.301, 11.623], [9.264, 4.665, 5.737], [0.271, 1.665, 10.687], [5.684, 2.677, 5.23], [6.179, 9.921, 8.48], [3.759, 3.776, 10.981], [8.546, 0.405, 10.433], [8.797, 4.752, 7.292], [7.149, 4.923, 15.766], [1.029, 5.747, 9.488], [2.145, 7.383, 7.721], [10.11, 0.345, 8.414], [6.579, 5.061, 10.775], [4.057, 3.452, 14.097], [3.61, 3.594, 9.39], [0.971, 0.713, 7.651], [4.201, 2.12, 5.655], [4.209, 0.537, 5.293], [8.827, 8.846, 5.747], [5.104, 4.613, 11.276], [9.563, 1.402, 9.664], [0.707, 1.694, 6.368], [6.186, 9.282, 5.726], [2.077, 8.446, 6.489], [9.853, 7.606, 6.056], [4.667, 9.713, 6.114], [7.066, 0.269, 11.026], [6.816, 9.194, 11.503], [7.678, 4.415, 11.74], [6.854, 4.642, 9.217], [0.854, 7.152, 8.686], [9.025, 4.615, 12.632], [7.365, 2.613, 7.36], [6.764, 1.274, 12.189], [4.688, 10.034, 7.703], [6.22, 8.391, 9.031], [1.364, 6.786, 11.904], [0.478, 8.209, 9.916], [3.798, 2.349, 11.682], [10.065, 7.369, 7.683], [2.804, 2.816, 5.082], [7.881, 3.848, 8.278], [6.067, 0.444, 9.721], [10.129, 9.117, 14.228], [1.689, 9.894, 7.093], [1.978, 3.761, 7.359], [10.251, 4.767, 11.591], [6.615, 6.656, 10.913], [3.549, 8.567, 5.813], [7.71, 10.076, 7.75], [3.595, 9.034, 12.07], [1.12, 5.405, 11.086], [2.926, 2.761, 8.228], [8.186, 3.61, 5.064], [1.425, 3.113, 5.974], [10.055, 7.947, 15.355], [0.927, 1.205, 15.075], [10.244, 8.688, 12.655], [6.023, 8.102, 10.6], [9.247, 3.377, 13.638], [8.735, 9.937, 14.429], [0.795, 8.229, 11.505], [9.304, 6.249, 5.32], [7.235, 2.443, 5.738], [7.643, 9.903, 6.139], [7.726, 0.898, 5.448], [8.896, 2.858, 9.215], [2.382, 4.49, 11.456], [0.268, 4.088, 5.403], [0.856, 7.983, 5.505], [7.74, 4.826, 23.345], [8.639, 9.783, 17.478], [1.196, 3.073, 22.969], [7.42, 1.344, 15.928], [7.738, 1.326, 23.341], [-0.276, 10.074, 21.584], [9.111, 8.323, 21.87], [0.623, 9.964, 17.736], [3.339, 3.109, 17.718], [-0.278, 3.075, 21.582], [8.401, 3.16, 15.403], [0.645, 6.704, 17.789], [5.974, 6.565, 17.837], [2.447, 10.081, 21.386], [6.287, 1.176, 19.336], [1.196, 10.074, 22.972], [1.197, 6.572, 22.965], [6.447, 6.573, 22.973], [5.822, 3.046, 17.929], [2.119, 3.086, 19.319], [3.862, 8.326, 21.868], [2.189, 10.125, 19.276], [2.491, 8.326, 23.338], [7.439, 10.034, 19.199], [7.409, 6.559, 19.25], [8.693, 6.823, 17.643], [6.443, 3.073, 22.97], [6.08, 9.98, 17.481], [7.356, 3.026, 19.252], [8.605, 6.464, 15.416], [0.048, 1.325, 23.398], [5.67, 6.289, 13.834], [2.491, 4.823, 23.336], [9.11, 1.324, 21.87], [10.13, 1.397, 17.932], [5.299, 8.327, 23.398], [4.972, 3.073, 21.58], [1.036, 1.286, 19.464], [3.555, 4.747, 19.782], [8.643, 3.04, 17.679], [4.814, 4.877, 18.174], [2.449, 6.575, 21.382], [9.625, 4.818, 16.03], [4.975, 6.575, 21.583], [3.858, 1.323, 21.87], [0.05, 4.826, 23.395], [4.662, 1.531, 16.071], [7.698, 10.074, 21.387], [6.446, 10.074, 22.97], [9.108, 4.824, 21.87], [7.741, 8.324, 23.343], [4.763, 8.248, 18.103], [0.05, 8.321, 23.396], [2.116, 6.588, 19.33], [-0.407, 4.824, 17.991], [6.324, 8.364, 19.527], [0.989, 8.373, 19.555], [8.926, 8.363, 19.665], [4.484, 4.672, 16.153], [7.697, 6.574, 21.387], [-0.275, 6.573, 21.576], [5.298, 4.824, 23.395], [7.119, 7.95, 15.459], [8.834, 4.872, 19.624], [3.862, 4.824, 21.866], [5.296, 1.323, 23.396], [2.444, 3.069, 21.383], [2.489, 1.325, 23.346], [6.346, 4.822, 19.583], [7.694, 3.077, 21.386], [0.634, 3.104, 17.887], [4.977, 10.075, 21.577], [3.775, 8.176, 13.421], [5.588, 4.591, 14.63], [8.836, 1.233, 19.588], [3.932, 0.034, 12.427], [1.788, 4.512, 15.686], [1.627, 2.056, 13.866], [5.857, 9.944, 14.542], [0.825, 10.165, 14.551], [9.992, 1.661, 15.773], [4.805, 1.27, 17.841], [5.152, 1.496, 13.463], [1.94, 1.234, 11.851], [3.615, 10.088, 17.88], [2.904, 3.24, 15.697], [4.363, 8.03, 16.083], [1.05, 4.874, 19.515], [3.492, 6.554, 17.961], [-0.354, 8.323, 18.105], [8.802, 5.959, 13.533], [1.958, 1.502, 16.315], [4.425, 8.261, 10.922], [5.275, 8.056, 14.582], [6.642, 3.104, 14.205], [3.58, 1.389, 19.653], [3.527, 8.354, 19.762], [7.395, 10.054, 15.749]]}, "run_times": ["melt and quench of 2 cells with the learned potential PET-MAD, 64 runs (170 atoms): 3,307 to 7,091 s each on 4 vCPUs (AMD EPYC, Intel Xeon).", "r²SCAN relaxation, 127 runs (170 atoms): 112 to 1,051 s each on 16 vCPUs (AMD EPYC, Intel Xeon).", "HSE06 single point, 4 runs (170 atoms): 429 to 949 s each on 16 vCPUs (AMD EPYC, Intel Xeon)."]}